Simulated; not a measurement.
{"formula": "Hf4ZnC2S", "space_group": "P-6m2", "property": "optical response and colour of a metal", "method": {"name": "r²SCAN", "program": "dft", "known_error": "In our tests on 21 metals, its reflectance near 633 nm missed the measured one by 4 percentage points in the median, but by 19 to 28 in copper, TiN and AuAl₂, and in an earlier test by 38 in VN."}, "notes": ["The spectrum is that of independent particles, without local fields or spin–orbit coupling. The free electrons' damping isn't calculated, but taken as 0.1 eV. The transitions between bands are smeared by 0.1 eV, and their lifetimes, which would smooth peaks and dips, are left out.", "A reflectance is a flat surface's at normal incidence, and the colour is that of its mirror reflection in daylight. They and ε are means over polarisations. The film is free-standing and has that mean ε, and the sunlight is AM1.5G. The sphere is far smaller than the wavelength, and a value for a range is a mean over photon energy.", "The lowest plasmon is taken as the first energy at which ε₁ rises through zero with an ε₂ under 2, or under 5 if that zero is sharp. The strongest peak of energy loss can lie far higher. Over 8 eV ε₁ often grazes zero, so the plasmon can be many eV wide, and another zero could have counted. Its energy hasn't been tested against measurement."], "values": {"unscreened_plasma_energy_of_free_electrons_eV": 3.65, "least_unscreened_plasma_energy_over_polarisations_eV": 1.73, "polarisation_of_plasmon_and_onset": "across c", "lowest_plasmon_eV": 20.37, "interband_onset_eV": null, "reflectance_percent": {"450 nm": 39, "550 nm": 41, "633 nm": 50, "650 nm": 50}, "permittivity_at_633_nm": {"ε1": -0.88, "ε2": 15}, "interband_ε2": {"0.5 eV": 23, "0.75 eV": 18, "1 eV": 33, "1.25 eV": 27, "1.5 eV": 20, "2 eV": 14, "3 eV": 9.7, "5 eV": 7.0}, "plasmonic_quality_−ε1/ε2_at_633_nm": 0.06, "colour_CIELAB": {"L*": 72, "a*": 6, "b*": 5, "C*": 8}, "sunlight_absorbed_by_an_opaque_piece_percent": 49, "daylight_through_a_10_nm_film_percent": 38, "width_of_hyperbolic_range_eV": 0.0, "absorption_of_a_small_sphere_in_water_um2_per_um3": {"400 to 700 nm": 18, "700 to 1350 nm": 6.0}, "mean_interband_ε2_from_800_to_2500_nm": 24}, "structure": {"cell": {"a": 3.322, "c": 13.066}, "sites": [["Hf", "2g", 0, 0, 0.3608], ["Hf", "2h", "1/3", "2/3", 0.1728], ["Zn", "1a", 0, 0, 0], ["C", "2i", "2/3", "1/3", 0.2672], ["S", "1d", "1/3", "2/3", 0.5]], "relaxed_in": "r²SCAN", "starting_structure": "a calculated one from the Open Quantum Materials Database"}, "ground_state": {"method": "r²SCAN", "program": "dft", "energy_above_hull_meV_per_atom": 51, "magnetic_order": "none"}, "notes_on_the_results": {"notes": ["The free electrons' plasma energy is 3.65 eV (4.3 across c and 1.7 along c). The plasmon is given for light polarised across c, where the crystal conducts best. That polarisation's ε₁ first rises through zero at 0.77 eV, but with an ε₂ of 19 that is too damped to count as a plasmon. The lowest zero that is sharp, or has little loss, is the plasmon at 20.37 eV.", "Up to 8 eV, the mean ε₂ of the transitions between bands has local peaks of 37 at 1.1 eV and 8.6 at 7.3 eV. For light polarised across c, the ε₂ of the transitions between bands is already over 1 at 0.3 eV, the lowest energy that is looked at, so no onset is given. A clear window, in which it stays under 1 just above the plasmon, is looked for only where the plasmon lies under 5 eV.", "At 633 nm, depending on the polarisation, it reflects 52% across c and 47% along c, a contrast of 5 points.", "The absorption of a small sphere of it in water has no strong, clear peak between 0.5 and 5 eV, but rises to 47 μm² per μm³ by 5 eV. The sphere's plasmon needs ε₁ near −3.5 and a small ε₂.", "From 1.12 eV to 1.75 eV, ε₁ is negative for one polarisation and positive for another, and that is the widest of several such stretches. But to count as hyperbolic it has to be larger in size than ε₂ in both, and no such range is 0.05 eV wide. Within that stretch it comes nearest at 1.44 eV, where ε is −6.1 + 22i across c and 7.0 + 19i along c."]}, "run_times": {"this_property": ["r²SCAN single point with independent-particle optics (8 atoms, 676 k-points, 125 bands, k·p interpolation between the k-points): 98 s on 4 vCPUs (AMD EPYC)."]}}